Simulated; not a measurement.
{"formula": "B6P", "space_group": "R-3m", "property": "an insulator's quasiparticle gap, as photoemission measures it", "method": {"name": "a repeat of G₀W₀, starting from the crystal as relaxed in r²SCAN", "program": "VASP 6.6.1", "settings": {"start": "r²SCAN"}, "as_run": ["G₀W₀ was repeated only on a coarser k-mesh and with the smaller bases, with no estimate of the repeat's own error. The corrections for finer meshes and for the largest basis are our DFT code's in both results, and are unchecked."], "by_quantity": ["band gap, least direct gap: G₀W₀ from r²SCAN"], "the_first_calculation_in_general": "One step of many-body perturbation theory corrects a starting functional's band edges for screened exchange and correlation. Excitons, phonons and spin–orbit coupling, which usually lower absorption edges, are left out. Started from r²SCAN it averaged 0.1 eV above 24 simple solids' measured gaps, and started from HSE06 0.3, scattering by 0.2. From r²SCAN, shallow filled d levels left gaps too narrow, by 1.4 eV in CuCl and 0.5 in ZnO, probably partly because our basis is incomplete. Our DFT code calculates the quasiparticle levels. Our own scripts extrapolate them in plane waves and k-points, interpolate the corrections onto the crystal's denser bands, and for heavy atoms may estimate spin–orbit coupling from its effect in r²SCAN."}, "notes": ["VASP repeated G₀W₀ from r²SCAN on the ground state's structure, with its own PAW files, on 32 k-points. VASP also repeated the runs that extrapolate the basis, up to a cutoff of 260 eV in the screening, on a coarse mesh. The corrections for finer meshes and higher cutoffs are our DFT code's."], "caution": "Some of these results are doubtful; see the notes after them.", "structure": {"cell": {"a": 5.98, "c": 11.829}, "sites": [["B", "18h", 0.1046, 0.8954, 0.3826], ["B", "18h", 0.1555, 0.8445, 0.5284], ["P", "6c", 0, 0, 0.0949]], "relaxed_in": "r²SCAN", "starting_structure": "a calculated one from the Materials Project"}, "values": {"band_gap_by_G₀W₀_from_r²SCAN_in_eV": 3.38, "least_direct_gap_by_G₀W₀_from_r²SCAN_in_eV": 3.65, "excess_of_the_least_direct_gap_over_the_band_gap_by_G₀W₀_from_r²SCAN_in_eV": 0.28}, "notes_on_the_results": {"notes": ["Band gap by G₀W₀: 3.38 eV with VASP's runs in place of those of our DFT code, against 3.36 from our DFT code alone. The least direct gap is 3.65 eV, against 3.63.", "G₀W₀ was repeated only on a coarser k-mesh and with the smaller bases, with no estimate of the repeat's own error. The corrections for finer meshes and for the largest basis are our DFT code's in both results, and are unchecked."]}, "run_times": {"this_calculation": ["VASP, G₀W₀@r²SCAN quasiparticle energies with their ground state, 4 runs (14 atoms): from 43 s (4 k-points, 304 bands, 100 eV screening cutoff) to 3.6 min (4 k-points, 1,184 bands, 260 eV screening cutoff) on 16 vCPUs, summing to 8.2 min."]}}